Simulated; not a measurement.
{"formula": "Bi2O3", "space_group": "P2_1/c", "property": "sound speeds, the Debye temperature, and rough estimates of the thermal conductivity", "method": {"name": "Christoffel's equation for sound, starting from the crystal as relaxed in r²SCAN", "program": "dft", "run_in": "r²SCAN", "by_quantity": ["Debye temperature, longitudinal speed of sound, transverse speed of sound: r²SCAN, from the elastic constants"], "in_general": "The elastic constants, from strained cells in the ground state's own method, give the speeds and the Debye temperature. Cahill's model gives the conductivity of a glass, and Slack's formula a rough one for the crystal, with no scattering calculated and the anharmonicity guessed from Poisson's ratio. In our test on 51 measured crystals, with r²SCAN's elastic constants, Slack's was typically off by a factor of 2.6, either way. The ground state's own program gives the stresses. Our own scripts fit the elastic constants to them, and apply the published formulas."}, "values": {"longitudinal_sound_speed_of_a_polycrystal_in_km/s": 3.2, "shear_sound_speed_of_a_polycrystal_in_km/s": 1.81, "Debye_mean_of_the_sound_speeds_in_km/s": 1.97, "highest_sound_speed_in_any_direction_in_km/s": 3.99, "lowest_sound_speed_in_any_direction_in_km/s": 1.33, "acoustic_impedance_of_a_polycrystal_in_MRayl": 29.7, "Debye_temperature_from_the_elastic_constants_in_K": 230, "least_lattice_thermal_conductivity_at_300_K_by_Cahill's_model_in_W/(m_K)": 0.56, "lattice_thermal_conductivity_at_300_K_by_Slack's_formula_in_W/(m_K)": 1.7}, "structure": {"cell": {"a": 5.87, "b": 8.222, "c": 7.514, "beta": 112.94}, "sites": [["Bi", "4e", 0.0239, 0.1821, 0.3623], ["Bi", "4e", 0.4589, 0.5419, 0.723], ["O", "4e", 0.232, 0.5288, 0.9911], ["O", "4e", 0.2652, 0.5478, 0.3731], ["O", "4e", 0.277, 0.1963, 0.2084]], "relaxed_in": "r²SCAN", "starting_structure": "a measured one from the Crystallography Open Database"}, "notes_on_the_results": {"notes": ["Sound, from the elastic constants by the DFT code's r²SCAN: in a polycrystal 3.20 km/s lengthwise and 1.81 in shear, from a bulk modulus of 54.4 GPa, a shear modulus of 30.4 GPa and a density of 9.27 g/cm³. Its acoustic impedance is 29.7 MRayl.", "The three waves' speeds in km/s are 3.45, 2.21 and 1.91 along a; 2.56, 2.25 and 1.54 along b; 3.51, 1.92 and 1.55 along c. Over all directions they range from 1.33 to 3.99.", "Debye temperature: 230 K, from a mean speed of 1.97 km/s, which is over the single crystal's directions and weights the slowest waves most.", "Cahill's model gives 0.56 W/(m K) at 300 K for the conductivity that its lattice would have as a glass, which is roughly the least that it could have.", "Slack's formula gives 1.7 W/(m K) at 300 K, for 20 atoms in the primitive cell and a Grüneisen parameter of 1.57, which is only guessed from Poisson's ratio, 0.26. No scattering of phonons was calculated."]}, "run_times": {"this_calculation": ["r²SCAN relaxation in a fixed cell for the elastic constants, 9 runs (20 atoms, 60 k-points): from 19 s (4 steps) to 50 s (8 steps) on 16 vCPUs (AMD EPYC), summing to 5.5 min."]}}